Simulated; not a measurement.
{"formula": "Ca2Pd2Ge3", "space_group": "Cmcm", "property": "Bader charges", "method": {"name": "r²SCAN, with Bader's analysis of the density", "program": "our DFT code", "known_error": "In our tests on over 100 crystals, our DFT code's and VASP's mean charges of an element differed by 0.01 e in the median, and by about 0.3 e at most, in perchlorates, where our DFT code's match a calculation with all the electrons."}, "notes": ["Sites are numbered by element in the order of the structure's list, and are given only where an element's atoms differ by 0.05 e or more.", "A Bader charge is not an oxidation state: in a salt it's usually smaller, and in an alloy it also counts how the atoms share the space.", "Our own script averages the atoms' charges, and gives any maximum of the density on a bond between two like atoms of a non-metal or metalloid to those atoms.", "Electrons between the atoms, as in an electride, count as an atom's unless the density has a maximum there."], "structure": {"cell": {"a": 4.255, "b": 18.079, "c": 7.143}, "sites": [["Ca", "4c", 0, 0.0596, 0.25], ["Ca", "4c", 0, 0.8433, 0.25], ["Pd", "8f", 0, 0.3065, 0.5502], ["Ge", "4c", 0, 0.2269, 0.25], ["Ge", "8f", 0, 0.4393, 0.0742]], "relaxed_in": "r²SCAN", "starting_structure": "a calculated one from the Alexandria database"}, "values": {"mean_charges_e": {"Ca": 1.39, "Pd": -0.61, "Ge": -0.52}, "charges_of_unlike_sites_e": {"Ge1": -0.09, "Ge2": -0.73}, "mean_basin_volumes_Å3": {"Ca": 13.4, "Pd": 20.8, "Ge": 23.0}}, "ground_state": {"method": "r²SCAN", "program": "our DFT code", "energy_above_hull_meV_per_atom": 32, "magnetic_order": "none"}, "run_times": {"this_property": ["Our DFT code, r²SCAN single point with Bader charges (14 atoms, 360 k-points): 18 s on 16 vCPUs (AMD EPYC)."]}}